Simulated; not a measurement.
{"formula": "PbAs2O6", "space_group": "P-31m", "property": "self-trapping of a carrier as a small polaron", "of": {"carrier": "hole"}, "method": {"name": "r²SCAN supercell at one k-point, searched from several distortions in PBEsol, with the carrier's self-interaction avoided by taking its energy from an orbital of the distorted, neutral cell and its forces from a run with a twentieth of it, and corrected for the cell's size", "program": "VASP 6.6.1, with our DFT code for the permittivities, and pydefect 0.10.1 for the correction", "known_error": "In 34 cases in oxides and halides, of which only three were free holes, it agreed with measurement on whether a carrier traps itself."}, "notes": ["A starting distortion around a single atom was calculated for O and Pb, and for no other element.", "The values leave out spin–orbit coupling.", "The remaining notes are on the crystal's structure and ground state.", "The gap in r²SCAN is typically 20 to 30% too narrow, by our tests.", "With spin–orbit coupling a gap in r²SCAN is usually too narrow, so it needn't be nearer the real one than the gap without."], "structure": {"cell": {"a": 4.889, "c": 5.528}, "sites": [["Pb", "1a", 0, 0, 0], ["As", "2d", "1/3", "2/3", 0.5], ["O", "6k", 0.3841, 0, 0.3127]], "relaxed_in": "r²SCAN", "starting_structure": "a calculated one from the Materials Project"}, "values": {"trapping_energy_eV": 0.0}, "ground_state": {"method": "r²SCAN", "program": "our DFT code", "energy_above_hull_meV_per_atom": 0, "magnetic_order": "none"}, "notes_on_the_results": {"notes": ["The supercell has 72 atoms, and its images lie 9.8 Å apart. In that cell, at one mean-value k-point, away from Γ, VASP relaxed four starting distortions with PBEsol, and then with r²SCAN the two lowest that stayed localised and the likeliest that didn't. In r²SCAN, at that k-point, the undistorted cell's highest filled orbital is 70% on O and 27% on Pb, counting only what lies within spheres about the atoms.", "No self-trapped hole was found. Held on a pair of O that were 2.37 Å apart, it costs 0.32 eV more than a free hole at the valence-band top, and is on the verge of spreading out. So the trapping energy is given as 0. A large polaron, wider than the cell, isn't ruled out."]}, "run_times": {"this_property": ["Our DFT code, r²SCAN single point (9 atoms, 81 k-points): 6 s on 4 vCPUs (Intel Xeon).", "Our DFT code, r²SCAN DFPT Γ-point phonons, permittivity and Born charges with their ground state (9 atoms, 81 k-points, further k-points of its own for the field's response): 8 s on 16 vCPUs (AMD EPYC).", "pydefect, finite-size charge corrections, 4 runs: 4 to 5 s each on 4 vCPUs (Intel Xeon), summing to 17 s."]}}